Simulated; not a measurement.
{"formula": "Hf2Ge0.75Ni0.25", "space_group": "I4/mcm", "property": "random alloy", "of": {"alloy": "Hf2Ge1-xNix", "x": 0.25}, "method": {"name": "r²SCAN on a special quasirandom cell of 60 atoms, at 0 K and without the entropy of mixing", "program": "The DFT code, and icet 4.0 for the arrangement", "known_error": "We have no test on such alloys, and in our tests on eight alloys of two metals, the mixing energy missed the measured or fitted one by 17 meV per atom on average, and by 48 in Cu–Au."}, "notes": ["The distances are means over each shared site's 10 nearest atoms."], "caution": "Some of these results are doubtful; see the notes after them.", "values": {"mixing_energy_meV_per_atom": 28.3, "interaction_parameter_eV_per_shared_site": 0.452, "formation_energy_eV_per_atom": -0.59, "net_spin_moment_μB_per_atom": 0.0, "density_g_per_cm3": 12.47, "volume_Å3_per_atom": 18.92, "volume_above_vegards_law_percent": 0.5, "mean_nearest_neighbour_distances_Å": {"Hf–Ge": 2.81, "Hf–Ni": 2.78, "Ge–Ge": 2.69, "Ge–Ni": 2.58, "Ni–Ni": 2.49}}, "structure": {"cell": {"a": 6.56, "c": 5.277}, "sites": [["Hf", "8h", 0.157, 0.657, 0], [{"Ge": 0.75, "Ni": 0.25}, "4a", 0, 0, 0.25]], "relaxed_in": "r²SCAN", "starting_structure": "one between the relaxed Hf2Ge and Hf2Ni, both begun in the structure of Hf2Ge, which is a calculated one from the Materials Project"}, "ground_state": {"method": "r²SCAN", "program": "dft", "energy_above_hull_meV_per_atom": 31}, "notes_on_the_results": {"notes": ["The mixing energy takes the end members on their usual meshes, and would be 29.1 meV per atom with them on the cell's own k-points. In our tests on small cells of metals, the k-points left errors of up to 4 meV per atom in the mixing energy.", "Neither end member was found to have moments, and the cell was started with parallel spins on Ni. Another cell, which was started without spin, gave a mixing energy of 28.3 meV per atom, at x = 0.25. No other start was tried, so a lower state may exist.", "The cell ended with next to no moment.", "The structure is the supercell's average, in Hf2Ge's symmetry, and the atoms lie up to 0.12 Å from its sites. A learned potential took the relaxation's first steps, and DFT finished it.", "The formation energy is relative to hcp Hf, diamond Ge and ferromagnetic fcc Ni."]}, "run_times": {"this_property": ["r²SCAN single point, 5 runs (6 atoms): from 4 s (96 k-points, spin-polarised) to 35 s (768 k-points) on 4 vCPUs, summing to 60 s.", "r²SCAN relaxation (6 atoms, 7×7×7 k-mesh, 5 steps): 7 s on 4 vCPUs (Intel Xeon 6975P-C).", "r²SCAN relaxation (6 atoms, 768 k-points, 4 steps): 7 s on 16 vCPUs (AMD EPYC).", "r²SCAN single point with band energies (6 atoms, 360 k-points, bands at 216 k-points): 22 s on 4 vCPUs (Intel Xeon Platinum 8259CL).", "r²SCAN single point with density of states (6 atoms, 6×6×6 k-mesh, 12×12×12 k-mesh for the density of states): 20 s on 4 vCPUs (Intel Xeon Platinum 8488C).", "r²SCAN+SOC single point with density of states (6 atoms, 6×6×6 k-mesh, 12×12×12 k-mesh for the density of states): 34 s on 4 vCPUs (AMD EPYC).", "The learned potential PET-OMat, first guess at the structure, which DFT may not use (6 atoms): 11 s on 4 vCPUs (AMD EPYC).", "r²SCAN single point, 13 runs: from 6 s (6 atoms, 288 k-points, light settings) to 47 s (6 atoms, 1,000 k-points) on 4 vCPUs (AMD EPYC), summing to 3.8 min.", "r²SCAN single point, 3 runs: from 32 s (6 atoms, 1,000 k-points) to 8.8 min (60 atoms, 100 k-points) on 16 vCPUs (AMD EPYC), summing to 18 min.", "r²SCAN relaxation (6 atoms, 320 k-points, 6 steps): 17 s on 4 vCPUs (AMD EPYC).", "r²SCAN relaxation (60 atoms, 48 k-points, 5 steps): 7.7 min on 16 vCPUs (AMD EPYC).", "r²SCAN relaxation, 2 runs (60 atoms, 48 k-points, spin-polarised, 5 steps): 10 to 12 min each on 32 vCPUs (AMD EPYC).", "r²SCAN single point with band energies (6 atoms, 432 k-points, bands at 216 k-points): 17 s on 4 vCPUs (AMD EPYC).", "The learned potential PET-OMat, relaxations of the shaken end members, with the choice of their supercell (60 atoms): 22 s on 4 vCPUs (AMD EPYC).", "icet and the learned potential PET-OMat, search for a special quasirandom structure, and its relaxation to start DFT from (60 atoms): 26 s on 4 vCPUs (AMD EPYC).", "Together these used 19 vCPU-hours.", "Of these, the runs added for a random alloy's supercell (methods run: r²SCAN, a learned potential) used 19 vCPU-hours.", "A calculation may also rest on runs that weren't added for it.", "Its runs, timed or not, include those on its pure end members."]}}